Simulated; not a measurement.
{"series": "Wet etching by H₂O₂, as an oxidant, with 3 further water molecules: M(OH)₂–M′ in a ten-atom cage, as on a (100) face", "what_changes": "the elements", "about": "These values are gathered from the members' own records, and the series may have further members that aren't given here. A pair of members is compared in the methods that have both. The methods disagree on it if two put it in opposite orders, each by more than any stated margin, and it's otherwise too close to tell if one is within that margin. Signs are counted likewise. A percentage is null where the mean size is within the margin. Agreement between methods doesn't show that they're right.", "quantities": [{"quantity": "the free-energy barrier at 25 °C, in kJ/mol, as the largest rise from the separate reactants, their complex or an intermediate", "methods_and_checks": ["Each cluster is a free molecule, whose name gives the bond that breaks after a dash, or as atoms 1 and 2 of its SMILES, and one step's rate isn't a film's etch rate. The functionals' values are def2-TZVPD single points by PySCF 2.15.1, in SMD water unless another continuum is named, on B3LYP-D4's structures, which a learned potential proposed, and with B3LYP-D4's vibrations. Any CCSD(T) is Psi4 1.11's DLPNO, with MP2's correction to the basis limit and ωB97M-V's solvation. The separate reactants are the cluster alone, and the etchant with its waters, each at 1 mol/L but for water, which is pure. Every method's barrier is along the path whose top is the lowest found by ωB97M-V, though it may start from a minimum beside that path, and every method's highest free energy is on that same path, which needn't be the lowest by the other methods. These calculations missed their check against measurements. ωB97M-V's barriers are 13 kJ/mol (17%) off on average for molecules in water, and order 49 of 53 clearly different pairs rightly, but its differences are about as far off as the measured ones are large. Against films' etch rates it's 27 kJ/mol (30%) off for Si, Ge and their compounds, and 44 (54%) too low for metals' oxides. It orders only 24 of 35 clear pairs of films rightly, and wrongly makes nitride faster than silica in dilute HF, and Ge slower than Si in H₂O₂.", "In our oxidations by peroxides, ωB97M-V is on average 14 kJ/mol (about 12% of the barrier) above CCSD(T) at 100 highest saddles whose O–O is over 1.7 Å, by up to 49, but on average level with it at 292 shorter ones. So a barrier with a long O–O is probably too high, and its choice between two mechanisms with unlike O–O lengths is unreliable.", "The products' complex is the lowest oxidised form that was found, which may lie further steps beyond the last saddle."], "members": [{"member": "Si(OH)₂–Si on an edge of a ten-atom cage cut from silicon and capped with H, as on a (100) face", "note": "Oxidation in several steps.", "ωB97M-V": 82.2, "PBE0-D3(BJ)": 69.4, "r²SCAN-D4": 53.5, "LC-ωPBE-D3(BJ)": 98.5, "ωB97M-V in C-PCM": 85.3}, {"member": "Si(OH)₂–Ge on an edge of a ten-atom cage cut from silicon and capped with H, as on a (100) face, with Si elsewhere", "note": "Oxidation in several steps.", "ωB97M-V": 80.8, "PBE0-D3(BJ)": 68.0, "r²SCAN-D4": 51.5, "LC-ωPBE-D3(BJ)": 102.1, "ωB97M-V in C-PCM": 83.4}, {"member": "Ge(OH)₂–Ge on an edge of a ten-atom cage cut from germanium and capped with H, as on a (100) face", "note": "Oxidation in one step.", "ωB97M-V": 131.0, "PBE0-D3(BJ)": 117.3, "r²SCAN-D4": 85.8, "LC-ωPBE-D3(BJ)": 150.1, "ωB97M-V in C-PCM": 127.7}], "agreement": {"margin": 4.0, "all methods": {"on_each_member's_sign": {"agree": 3, "disagree": 0}, "on_each_pair's_order": {"agree": 2, "disagree": 0, "too_close_to_tell": 1}}, "PBE0-D3(BJ) against ωB97M-V": {"on_each_member's_sign": {"agree": 3, "disagree": 0}, "on_each_pair's_order": {"agree": 2, "disagree": 0, "too_close_to_tell": 1}, "mean_difference": -13.1, "mean_absolute_difference_as_percent_of_the_mean_size": 13.4, "mean_absolute_difference_in_changes_between_members_as_percent_of_their_mean_size": 1.8}, "r²SCAN-D4 against ωB97M-V": {"on_each_member's_sign": {"agree": 3, "disagree": 0}, "on_each_pair's_order": {"agree": 2, "disagree": 0, "too_close_to_tell": 1}, "mean_difference": -34.4, "mean_absolute_difference_as_percent_of_the_mean_size": 35.1, "mean_absolute_difference_in_changes_between_members_as_percent_of_their_mean_size": 32.9}, "LC-ωPBE-D3(BJ) against ωB97M-V": {"on_each_member's_sign": {"agree": 3, "disagree": 0}, "on_each_pair's_order": {"agree": 2, "disagree": 0, "too_close_to_tell": 1}, "mean_difference": 18.9, "mean_absolute_difference_as_percent_of_the_mean_size": 19.3, "mean_absolute_difference_in_changes_between_members_as_percent_of_their_mean_size": 10.0}, "ωB97M-V in C-PCM against ωB97M-V": {"on_each_member's_sign": {"agree": 3, "disagree": 0}, "on_each_pair's_order": {"agree": 2, "disagree": 0, "too_close_to_tell": 1}, "mean_difference": 0.8, "mean_absolute_difference_as_percent_of_the_mean_size": 3.1, "mean_absolute_difference_in_changes_between_members_as_percent_of_their_mean_size": 12.7}}}, {"quantity": "the path's highest free energy above the separate reactants at 25 °C, in kJ/mol", "methods_and_checks": ["Each cluster is a free molecule, whose name gives the bond that breaks after a dash, or as atoms 1 and 2 of its SMILES, and one step's rate isn't a film's etch rate. The functionals' values are def2-TZVPD single points by PySCF 2.15.1, in SMD water unless another continuum is named, on B3LYP-D4's structures, which a learned potential proposed, and with B3LYP-D4's vibrations. Any CCSD(T) is Psi4 1.11's DLPNO, with MP2's correction to the basis limit and ωB97M-V's solvation. The separate reactants are the cluster alone, and the etchant with its waters, each at 1 mol/L but for water, which is pure. Every method's barrier is along the path whose top is the lowest found by ωB97M-V, though it may start from a minimum beside that path, and every method's highest free energy is on that same path, which needn't be the lowest by the other methods. These calculations missed their check against measurements. ωB97M-V's barriers are 13 kJ/mol (17%) off on average for molecules in water, and order 49 of 53 clearly different pairs rightly, but its differences are about as far off as the measured ones are large. Against films' etch rates it's 27 kJ/mol (30%) off for Si, Ge and their compounds, and 44 (54%) too low for metals' oxides. It orders only 24 of 35 clear pairs of films rightly, and wrongly makes nitride faster than silica in dilute HF, and Ge slower than Si in H₂O₂.", "In our oxidations by peroxides, ωB97M-V is on average 14 kJ/mol (about 12% of the barrier) above CCSD(T) at 100 highest saddles whose O–O is over 1.7 Å, by up to 49, but on average level with it at 292 shorter ones. So a barrier with a long O–O is probably too high, and its choice between two mechanisms with unlike O–O lengths is unreliable.", "The products' complex is the lowest oxidised form that was found, which may lie further steps beyond the last saddle."], "members": [{"member": "Si(OH)₂–Si on an edge of a ten-atom cage cut from silicon and capped with H, as on a (100) face", "ωB97M-V": 82.2, "PBE0-D3(BJ)": 69.4, "r²SCAN-D4": 53.5, "LC-ωPBE-D3(BJ)": 98.5, "ωB97M-V in C-PCM": 85.3}, {"member": "Si(OH)₂–Ge on an edge of a ten-atom cage cut from silicon and capped with H, as on a (100) face, with Si elsewhere", "ωB97M-V": 80.8, "PBE0-D3(BJ)": 68.0, "r²SCAN-D4": 51.5, "LC-ωPBE-D3(BJ)": 102.1, "ωB97M-V in C-PCM": 83.4}, {"member": "Ge(OH)₂–Ge on an edge of a ten-atom cage cut from germanium and capped with H, as on a (100) face", "ωB97M-V": 131.0, "PBE0-D3(BJ)": 117.3, "r²SCAN-D4": 85.8, "LC-ωPBE-D3(BJ)": 150.1, "ωB97M-V in C-PCM": 127.7}], "agreement": {"margin": 4.0, "all methods": {"on_each_member's_sign": {"agree": 3, "disagree": 0}, "on_each_pair's_order": {"agree": 2, "disagree": 0, "too_close_to_tell": 1}}, "PBE0-D3(BJ) against ωB97M-V": {"on_each_member's_sign": {"agree": 3, "disagree": 0}, "on_each_pair's_order": {"agree": 2, "disagree": 0, "too_close_to_tell": 1}, "mean_difference": -13.1, "mean_absolute_difference_as_percent_of_the_mean_size": 13.4, "mean_absolute_difference_in_changes_between_members_as_percent_of_their_mean_size": 1.8}, "r²SCAN-D4 against ωB97M-V": {"on_each_member's_sign": {"agree": 3, "disagree": 0}, "on_each_pair's_order": {"agree": 2, "disagree": 0, "too_close_to_tell": 1}, "mean_difference": -34.4, "mean_absolute_difference_as_percent_of_the_mean_size": 35.1, "mean_absolute_difference_in_changes_between_members_as_percent_of_their_mean_size": 32.9}, "LC-ωPBE-D3(BJ) against ωB97M-V": {"on_each_member's_sign": {"agree": 3, "disagree": 0}, "on_each_pair's_order": {"agree": 2, "disagree": 0, "too_close_to_tell": 1}, "mean_difference": 18.9, "mean_absolute_difference_as_percent_of_the_mean_size": 19.3, "mean_absolute_difference_in_changes_between_members_as_percent_of_their_mean_size": 10.0}, "ωB97M-V in C-PCM against ωB97M-V": {"on_each_member's_sign": {"agree": 3, "disagree": 0}, "on_each_pair's_order": {"agree": 2, "disagree": 0, "too_close_to_tell": 1}, "mean_difference": 0.8, "mean_absolute_difference_as_percent_of_the_mean_size": 3.1, "mean_absolute_difference_in_changes_between_members_as_percent_of_their_mean_size": 12.7}}}, {"quantity": "the free energy of the whole reaction with the neutral reagent, between separate molecules with no explicit water at 25 °C, in kJ/mol", "methods_and_checks": ["Each cluster is a free molecule, whose name gives the bond that breaks after a dash, or as atoms 1 and 2 of its SMILES, and one step's rate isn't a film's etch rate. The functionals' values are def2-TZVPD single points by PySCF 2.15.1, in SMD water unless another continuum is named, on B3LYP-D4's structures, which a learned potential proposed, and with B3LYP-D4's vibrations. Any CCSD(T) is Psi4 1.11's DLPNO, with MP2's correction to the basis limit and ωB97M-V's solvation. The separate reactants are the cluster alone, and the etchant with its waters, each at 1 mol/L but for water, which is pure.", "Against eight measured equilibria, ωB97M-V's net reactions are 28 kJ/mol (109%) too favourable for the four in which HF replaces a borate's OH, and 6 (47%) off on average for the rest."], "members": [{"member": "Si(OH)₂–Si on an edge of a ten-atom cage cut from silicon and capped with H, as on a (100) face", "ωB97M-V": -515.2, "PBE0-D3(BJ)": -491.2, "r²SCAN-D4": -507.7, "LC-ωPBE-D3(BJ)": -504.3, "CCSD(T)": -522.5, "ωB97M-V in C-PCM": -516.9}, {"member": "Si(OH)₂–Ge on an edge of a ten-atom cage cut from silicon and capped with H, as on a (100) face, with Si elsewhere", "ωB97M-V": -446.6, "PBE0-D3(BJ)": -424.8, "r²SCAN-D4": -439.1, "LC-ωPBE-D3(BJ)": -438.0, "ωB97M-V in C-PCM": -444.9}, {"member": "Ge(OH)₂–Si on an edge of a ten-atom cage cut from silicon and capped with H, as on a (100) face, with Si elsewhere", "ωB97M-V": -431.3, "PBE0-D3(BJ)": -410.4, "r²SCAN-D4": -424.5, "LC-ωPBE-D3(BJ)": -424.7, "ωB97M-V in C-PCM": -431.2}, {"member": "Ge(OH)₂–Ge on an edge of a ten-atom cage cut from germanium and capped with H, as on a (100) face", "ωB97M-V": -360.9, "PBE0-D3(BJ)": -345.5, "r²SCAN-D4": -358.6, "LC-ωPBE-D3(BJ)": -358.0, "ωB97M-V in C-PCM": -350.6}], "agreement": {"margin": 4.0, "all methods": {"on_each_member's_sign": {"agree": 4, "disagree": 0}, "on_each_pair's_order": {"agree": 6, "disagree": 0}}, "PBE0-D3(BJ) against ωB97M-V": {"on_each_member's_sign": {"agree": 4, "disagree": 0}, "on_each_pair's_order": {"agree": 6, "disagree": 0}, "mean_difference": 20.5, "mean_absolute_difference_as_percent_of_the_mean_size": 4.7, "mean_absolute_difference_in_changes_between_members_as_percent_of_their_mean_size": 5.6}, "r²SCAN-D4 against ωB97M-V": {"on_each_member's_sign": {"agree": 4, "disagree": 0}, "on_each_pair's_order": {"agree": 6, "disagree": 0}, "mean_difference": 6.03, "mean_absolute_difference_as_percent_of_the_mean_size": 1.4, "mean_absolute_difference_in_changes_between_members_as_percent_of_their_mean_size": 3.4}, "LC-ωPBE-D3(BJ) against ωB97M-V": {"on_each_member's_sign": {"agree": 4, "disagree": 0}, "on_each_pair's_order": {"agree": 6, "disagree": 0}, "mean_difference": 7.25, "mean_absolute_difference_as_percent_of_the_mean_size": 1.7, "mean_absolute_difference_in_changes_between_members_as_percent_of_their_mean_size": 5.4}, "ωB97M-V in C-PCM against ωB97M-V": {"on_each_member's_sign": {"agree": 4, "disagree": 0}, "on_each_pair's_order": {"agree": 6, "disagree": 0}, "mean_difference": 2.6, "mean_absolute_difference_as_percent_of_the_mean_size": 0.8, "mean_absolute_difference_in_changes_between_members_as_percent_of_their_mean_size": 7.9}}}]}